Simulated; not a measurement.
{"formula": "Tl2CeScTe4", "space_group": "P2/m", "property": "magnetic ground state among collinear orders", "method": {"name": "r²SCAN+rVV10", "program": "dft", "known_error": "On compounds of Ce, Yb and the actinides in our tests, it told rightly whether a magnet has a net moment or is an antiferromagnet in 29 of 41, and gave moments to 30 of 43 that have no magnetic order. Its competing phases and elements may have used any of our builds. Put on one zero, their energies agreed within 0.13 meV per atom in nine of ten, but about one magnetic run in fifty ended in another state."}, "notes": ["The moments are spins alone, and a site's is that within a sphere whose radius is about 0.4 of its atom's shortest bond.", "The values with spin–orbit coupling rest on a further run, with no atom moved and the spins started along c. All the others leave it out. A small change in Ce's spin doesn't show that the coupling matters little.", "r²SCAN leaves the 4f electron of trivalent Ce at the Fermi level, which can make an insulator a metal. A partly filled 4f shell has several states in r²SCAN, and a calculation can end in one that is up to 0.1 eV per atom above the lowest.", "Beside the open 4f shell of trivalent Ce, Eu or Yb, the gap in r²SCAN+rVV10 usually opens at the 4f levels, and was 4 to 8 times too narrow in our tests on five oxides.", "The moment on Ce is the spin alone, without the orbital moment, which opposes the spin and is usually larger."], "caution": "Some of these results are doubtful; see the notes after them.", "structure": {"cell": {"a": 7.669, "b": 4.402, "c": 8.42, "beta": 107.32}, "sites": [["Tl", "1a", 0, 0, 0], ["Tl", "1e", 0.5, 0.5, 0], ["Ce", "1f", 0, 0.5, 0.5], ["Sc", "1g", 0.5, 0, 0.5], ["Te", "2m", 0.2583, 0, 0.7183], ["Te", "2n", 0.2817, 0.5, 0.2913]], "relaxed_in": "r²SCAN+rVV10", "starting_structure": "a calculated one from the Alexandria database"}, "values": {"magnetic_order": "antiferromagnetic", "kind_of_order_is_decided_in_this_method": true, "net_moment_μB_per_formula_unit": 0.0, "site_moments_μB": {"Ce": [1.05, -1.05]}, "with_spin_orbit": {"sizes_of_spin_moments_μB": {"Ce": 1.04}}, "without_it_on_the_same_k_points": {"sizes_of_spin_moments_μB": {"Ce": 1.05}}, "list_of_orders": [{"order": "the ground state's order (spins opposed in all of the Ce–Ce pairs at 4.40 Å, none at 7.67 Å and all at 8.42 Å)", "energy_meV_per_magnetic_atom": -1.4}, {"order": "spins opposed in all of the Ce–Ce pairs at 4.40 Å, none at 7.67 Å and none at 8.42 Å", "energy_meV_per_magnetic_atom": -1.1}, {"order": "spins opposed in all of the Ce–Ce pairs at 4.40 Å, all at 7.67 Å and none at 8.42 Å", "energy_meV_per_magnetic_atom": -0.9}, {"order": "spins opposed in all of the Ce–Ce pairs at 4.40 Å, all at 7.67 Å and all at 8.42 Å", "energy_meV_per_magnetic_atom": -0.8}, {"order": "parallel spins", "energy_meV_per_magnetic_atom": 0}]}, "ground_state": {"method": "r²SCAN+rVV10", "program": "dft", "energy_above_hull_meV_per_atom": 21}, "notes_on_the_results": {"notes": ["By their coarse meshes of k-points, the list's energies can be several meV off.", "Spins are opposed in all of the Ce–Ce pairs at 4.40 Å. The spins form alternating (011) layers, 3.9 Å apart.", "This is the lowest state found from nine collinear starts. The list's distances and energies, per Ce, are from rougher runs with fewer k-points, on the structure relaxed from parallel spins. With the full k-points, and relaxed only where that promised a gain, this state lies 1.3 meV per Ce below parallel spins. Relaxing this order promised next to no gain, so its structure is the one to which the parallel start relaxed. The list leaves out further states, from −0.4 up."]}}